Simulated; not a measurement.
{"formula": "C3H5LiO4", "space_group": "P2_1/c", "property": "relaxed structure and formation energy", "method": {"name": "r²SCAN+rVV10", "program": "dft", "known_error": "On molecular and organic crystals with hydrogen in our tests, none with a Hubbard U, it put 14 formation energies 0.1 eV per atom below their measured enthalpies, and made volumes 5% too small, on average. Its competing phases and elements may have used one too. Put on one zero, their energies agreed within 0.13 meV per atom in nine of ten, but about one magnetic run in fifty ended in another state."}, "notes": ["The hull is built from a list of measured and predicted phases of these elements, in the same method. Most of those were relaxed by a learned potential and then loosely by DFT, which in a few left the potential's cell as it was.", "The formation energy leaves out zero-point energy, which matters with so much hydrogen.", "An organic compound can lie far above the hull and still keep, since its bonds change only over high barriers.", "The groups are judged by their atoms' distances, and leave out bonds to metals.", "A label such as H1 counts that element's sites, in the structure's order.", "The formation energy is relative to bcc Li, H₂ molecules, graphite and O₂ molecules.", "Our list of phases has no other structure of this formula, so none was compared.", "The gap in r²SCAN+rVV10 is typically 20 to 30% too narrow, by our tests."], "structure": {"cell": {"a": 4.982, "b": 11.395, "c": 8.69, "beta": 106.86}, "sites": [["Li", "4e", 0.1816, 0.1004, 0.2222], ["H", "4e", 0.2181, 0.61, 0.644], ["H", "4e", 0.2963, 0.0921, 0.7637], ["H", "4e", 0.3052, 0.6956, 0.232], ["H", "4e", 0.3383, 0.0241, 0.5885], ["H", "4e", 0.4475, 0.7105, 0.9757], ["C", "4e", 0.1176, 0.2366, 0.4913], ["C", "4e", 0.4238, 0.0909, 0.6797], ["C", "4e", 0.4113, 0.211, 0.6006], ["O", "4e", -0.0104, 0.175, 0.0215], ["O", "4e", 0.0205, 0.1673, 0.3757], ["O", "4e", 0.294, 0.5599, 0.7397], ["O", "4e", 0.5111, 0.6992, 0.2825]], "relaxed_in": "r²SCAN+rVV10", "before_relaxation": {"source": "a measured one from the Crystallography Open Database", "space_group": "P2_1/c", "cell": {"a": 5.099, "b": 11.498, "c": 8.943, "beta": 109.07}, "sites": [["Li", "4e", 0.1978, 0.1059, 0.2169], ["H", "4e", 0.234, 0.6063, 0.668], ["H", "4e", 0.301, 0.0967, 0.742], ["H", "4e", 0.322, 0.6995, 0.244], ["H", "4e", 0.3401, 0.0295, 0.5971], ["H", "4e", 0.4441, 0.7033, 0.9601], ["C", "4e", 0.1352, 0.2363, 0.4851], ["C", "4e", 0.4221, 0.0904, 0.6763], ["C", "4e", 0.4245, 0.2077, 0.5992], ["O", "4e", 0.0092, 0.1782, 0.0151], ["O", "4e", 0.0413, 0.1704, 0.3676], ["O", "4e", 0.3034, 0.5541, 0.7367], ["O", "4e", 0.4962, 0.7038, 0.2845]]}}, "values": {"formation_energy_eV_per_atom": -0.934, "energy_above_hull_meV_per_atom": 155, "cohesive_energy_eV_per_atom": 4.61, "band_gap_eV": 5.51, "gap_is_direct": false, "least_direct_gap_eV": 5.55, "density_g_per_cm3": 1.58, "volume_Å3_per_atom": 9.08, "magnetic_order": "none", "covalent_groups_of_non_metals_per_formula_unit": {"C3H5O4": 1}, "dimensions_of_bonding": 2, "is_polar": false, "nearest_neighbours_Å": {"H–O": 0.99, "H–C": 1.09, "C–O": 1.26, "Li–O": 1.9}, "neighbours": {"Li": "4 O (2 at 1.90, 1 at 1.91 and 1 at 1.93 Å) [LiO₄, with angles of 85 to 124°]", "H1 and H3": "1 O at 0.99 Å, facing 1 O at 1.65 to 1.68 Å (O–H···O 165 to 168°)", "H2, H4 and H5": "1 C at 1.09 to 1.10 Å", "C1": "2 O at 1.26 Å (125° apart) and 1 C at 1.52 Å", "C2": "2 H at 1.09 and 1.10 Å (108° apart), 1 O at 1.42 Å and 1 C at 1.52 Å (O–C–C 111°)", "C3": "1 H at 1.10 Å, 1 O at 1.41 Å and 2 C at 1.52 Å", "O1 and O2": "1 C at 1.26 Å and 1 Li at 1.90 to 1.93 Å", "O3 and O4": "1 H at 0.99 Å, 1 C at 1.41 to 1.42 Å and 1 Li at 1.90 to 1.91 Å"}, "lowest_mixture_of_other_formulas": [{"formula": "H2O", "space_group": "R-3", "share_of_atoms": 0.577, "formation_energy_eV_per_atom": -1.067, "structure_is_from": "the Materials Project"}, {"formula": "Li2CO3", "space_group": "C2/c", "share_of_atoms": 0.231, "formation_energy_eV_per_atom": -2.05, "structure_is_from": "the Materials Project"}, {"formula": "C", "share_of_atoms": 0.192}], "energy_above_that_mixture_meV_per_atom": 155}, "measured": ["Measured at 293 K: a = 5.099 Å, b = 11.498 Å, c = 8.943 Å and β = 109.07° (Popek and Lis, Acta Crystallographica C, 1996; COD 2005583). The relaxed volume is 4.7% smaller. In the measured cell, the relaxed fractional coordinates put every atom but H within 0.16 Å of its measured place, and every H within 0.21 Å. A measured place of H is often rough, above all where it was found with X-rays, which hardly see H and put it too near the atom that it is bonded to."], "notes_on_the_results": {"notes": ["DFT reaches this structure both by itself and after a learned potential has taken the relaxation's first steps. No distortion of lower symmetry was looked for, except any that an order of spins or orbitals brings, so the crystal may be unstable against one.", "The strongest bonds, judged by their lengths, form layers, and the shortest contact between those is H–O at 1.65 Å. Between atoms other than H it is O–O at 2.63 Å.", "No moments survive from a start with parallel spins.", "The band gap is indirect, from Γ to the zone-boundary point k = (0.5, 0.5, 0). The least direct gap lies at a point near k = (0.5, 0.35, 0). Here k is in the reciprocal axes of the conventional cell."]}, "run_times": {"relaxation_and_ground_state": ["The learned potential PET-MAD, first guess at the structure, which DFT may not use (52 atoms): 21 s on 4 vCPUs (Intel Xeon).", "r²SCAN+rVV10 single point, 2 runs (52 atoms, 24 k-points, spin-polarised): 12 to 15 s each on 16 vCPUs (AMD EPYC).", "r²SCAN+rVV10 relaxation, 5 runs (52 atoms): from 10 s (24 k-points, 2 steps) to 30 s (24 k-points, 15 steps) on 16 vCPUs (AMD EPYC), summing to 1.7 min.", "r²SCAN+rVV10 single point with band energies, 3 runs (52 atoms, 24 k-points): from 17 s (bands at 60 k-points) to 24 s (bands at 73 k-points) on 16 vCPUs (AMD EPYC), summing to 61 s.", "Together these used 52 vCPU-minutes."]}}